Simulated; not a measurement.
{"formula": "Cu2ZnSnSe4", "space_group": "I-42m", "property": "relaxed structure and ground state", "method": {"name": "SCAN", "program": "VASP 6.6.1", "in_general": "The crystal is relaxed with density functional theory in VASP, a plane-wave PAW code, using SCAN, a meta-GGA functional, with spin. DFT starts from a learned potential's guess (PET-MAD or PET-OMat) where that lies near the starting structure, and from the starting structure too where the guess goes far. A few collinear magnetic orders are tried wherever a moment survives, and the relaxation keeps the starting symmetry unless such an order lowers it. All this is at 0 K, for perfectly ordered crystals, without zero-point energy, spin–orbit coupling, a Hubbard U or long-range dispersion forces. VASP gives the energies, forces and stresses, and our own optimiser moves the atoms and the cell, with the stress corrected for the finite cutoff."}, "values": {"volume_Å3_per_atom": 22.94, "density_g_per_cm3": 5.67, "formation_energy_eV_per_atom": -0.414, "band_gap_eV": 0.0, "magnetic_order": "none"}, "structure": {"cell": {"a": 5.678, "c": 11.384}, "sites": [["Cu", "4d", 0, 0.5, 0.25], ["Zn", "2a", 0, 0, 0], ["Sn", "2b", 0, 0, 0.5], ["Se", "8i", 0.2404, 0.2404, 0.1349]], "relaxed_in": "SCAN", "starting_structure": "a calculated one from the Materials Project", "before_relaxation": {"space_group": "I-42m", "cell": {"a": 5.758, "c": 11.521}, "sites": [["Cu", "4d", 0, 0.5, 0.25], ["Zn", "2a", 0, 0, 0], ["Sn", "2b", 0, 0, 0.5], ["Se", "8i", 0.2409, 0.2409, 0.1352]]}}, "notes_on_the_results": {"notes": ["Relaxed Cu₂ZnSnSe₄: space group I-42m, 8 atoms in the primitive cell, 22.94 Å³ per atom, 5.67 g/cm³", "Neighbours: Cu has 4 Se at 2.40 Å [CuSe₄ tetrahedron, angles 107 to 114°]. Zn has 4 Se at 2.47 Å [ZnSe₄ tetrahedron, angles 103 to 113°]. Sn has 4 Se at 2.59 Å [SnSe₄ tetrahedron]. Se has 2 Cu at 2.40 Å, 1 Zn at 2.47 Å and 1 Sn at 2.59 Å.", "Formation energy: −0.414 eV per atom, from fcc Cu (space group Fm-3m), hcp Zn (space group P6_3/mmc), grey Sn (space group Fd-3m) and trigonal Se (space group P3_121).", "Magnetism: no moments. No lower state came from starting with parallel spins.", "Band gap (SCAN): none, or under 0.05 eV, as the valence and conduction bands touch or nearly do. They are at most 0.01 eV apart, and the search goes no further. The density of states at the Fermi level, averaged over about 0.1 eV, is under 0.02 per eV per atom."], "on_the_method": {"caveats": ["This is the stannite ordering. Neutron studies find the kesterite ordering, with Cu and Zn partly mixed."]}}, "run_times": {"this_calculation": ["VASP, SCAN single point, 4 runs (8 atoms): from 3.3 min (32 k-points, spin-polarised, light settings) to 7.6 min (147 k-points, spin-polarised, light settings) on 4 vCPUs, summing to 18 min.", "The learned potential PET-OMat, finite-difference Hessian to precondition DFT's relaxation (8 atoms): 10 s on 4 vCPUs (AMD EPYC).", "VASP, SCAN relaxation (8 atoms, 147 k-points, 3 steps): 4.6 min on 16 vCPUs (Intel Xeon).", "VASP, SCAN single point with band energies (8 atoms, 245 k-points, bands at 243 k-points): 9.0 min on 16 vCPUs (AMD EPYC).", "Together these used 4.9 vCPU-hours."]}}